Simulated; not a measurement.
{"formula": "BiSbOS2", "space_group": "P4/nmm", "property": "band gap under pressure", "method": {"name": "r²SCAN+rVV10, from cells of slightly less and more volume with the shape and atoms relaxed, at 0 K", "program": "dft", "known_error": "In our tests of r²SCAN on nine mostly stiff crystals without moments, the gap's dE/d ln V was on average 1.0 eV from the measured one and its dE/dP 7 meV per GPa, though a soft crystal's error per GPa can be many times that."}, "notes": ["Its molecules, chains or layers are only weakly bound to one another, so the modulus, and any slope per GPa, is rough.", "The remaining notes are on the crystal's structure and ground state.", "The ground state's two gaps alone don't show whether spin–orbit coupling has inverted the bands.", "Without spin–orbit coupling, the gap in r²SCAN+rVV10 of a compound of Pb, Bi or Po can be far wider than the real one, as it is in PbTe and Bi₂Te₃.", "With spin–orbit coupling a gap in r²SCAN+rVV10 is usually too narrow, unless the bands are inverted, so it needn't be nearer the real one than the gap without."], "caution": "Some of these results are doubtful; see the notes after them.", "values": {"gap_slope_with_pressure_meV_per_GPa": -18.5, "gap_slope_with_log_volume_eV": 1.17, "least_direct_gap_slope_with_log_volume_eV": null, "hydrostatic_bulk_modulus_GPa": 63.0}, "structure": {"origin_choice": 2, "cell": {"a": 3.894, "c": 13.697}, "sites": [["Bi", "2c", 0.25, 0.25, 0.0927], ["Sb", "2c", 0.25, 0.25, 0.6332], ["O", "2a", 0.75, 0.25, 0], ["S", "2c", 0.25, 0.25, 0.3842], ["S", "2c", 0.25, 0.25, 0.8083]], "relaxed_in": "r²SCAN+rVV10", "starting_structure": "a calculated one from the Alexandria database"}, "ground_state": {"method": "r²SCAN+rVV10", "program": "dft", "energy_above_hull_meV_per_atom": 29, "band_gap_eV": 0.31, "band_gap_with_spin_orbit_eV": 0.18, "magnetic_order": "none"}, "notes_on_the_results": {"notes": ["With 1% less and more volume (steps of 0.01 in ln V), and the shape and atoms relaxed, the pressure changes by +0.65 and −0.61 GPa, which is a bulk modulus of 63.0 GPa. Each 1% of volume changes a by 0.19% and c by 0.62%.", "The r²SCAN+rVV10 gap changes by −10 meV when squeezed and by +13 meV when stretched, so dE/d ln V is 1.17 eV and dE/dP is −18.5 meV per GPa.", "The least direct gap changes by −12 meV when squeezed and by +17 meV when stretched. Those make no single slope. The squeezed side alone gives a dE/d ln V of 1.17 eV and the stretched side 1.68, and neither counts as a result.", "Its elastic constants didn't settle whether the structure is mechanically stable, and these results are for it with its symmetry kept.", "Spin–orbit coupling may invert the bands, and these values, which leave it out, could then be far off."]}, "run_times": {"this_property": ["r²SCAN+rVV10 relaxation in a fixed cell, 5 runs (10 atoms, 196 k-points): from 4 s (1 step) to 19 s (5 steps) on 16 vCPUs, summing to 54 s.", "r²SCAN+rVV10 single point with band energies, 3 runs (10 atoms, 128 k-points, bands at 28 k-points): 8 to 9 s each on 4 vCPUs (AMD EPYC), summing to 25 s.", "Together these used 16 vCPU-minutes."]}}